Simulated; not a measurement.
{"step": "NiCp(NO)* → Ni(cyclo[CCHCHCHCH])(NO)* + H*", "covered_by": "C2H5*, 4 in the cell, or 4.3 a nm²", "abbreviations": {"Cp": "cyclopentadienyl, C5H5"}, "face": "NiAl(110)", "about": "Part of a network of reactions for the thermal atomic layer deposition of NiAl on itself. The slab was cut from the crystal at rev-vdW-DF2's lattice (a = 2.881 Å), and is 6.2 Å thick, with its lowest 50% of atoms held and Al and Ni outermost. In rev-vdW-DF2 it had the lowest surface energy of 8 endings of 5 low-index faces that aren't polar, each in its smallest cell, at chemical potentials midway between those of the film's equilibria with its two neighbouring solids. In rev-vdW-DF2's tests of this slab with Cl, CO and an adatom, a finer k-mesh than the energies' moved an energy of adsorption by up to 0.02 eV (1.2%), a wider cell (where the site was the same) by 0.01 eV (1.1%), and more held layers by 0.04 eV (2.9%), where the percentages are of those energies' mean size.", "method": "Plane-wave PAW DFT in our DFT code. rev-vdW-DF2 made the structures and vibrations, from starts that learned potentials proposed, and r²SCAN+rVV10, optB88-vdW and RPBE are single points on those structures. optB88-vdW is close kin to rev-vdW-DF2, so their agreement shows little. RPBE has no dispersion, so it binds large fragments too weakly, to the slab and to each other. A star marks what is adsorbed. Energies are electronic, with no zero-point energy unless they say so. PET-MAD ran with D3 dispersion. The slab is Al32Ni32, with its lowest 32 atoms held, in a cell of 0.94 nm² by 25 Å, with a dipole correction. Its k-mesh is 2×2 shifted for structures and 3×3 for energies, which are extrapolated from a Gaussian smearing of 0.2 eV. Each energy had a search for lower electronic states. rev-vdW-DF2's also tested for a magnet, and the other methods have spin only where it found one. In a bond or a structure the slab's atoms are marked (s) and the layer's (l), and z is from the slab's highest atom under the layer alone. Atoms count as bonded within 1.22 times the sum of their covalent radii plus 0.1 Å, and hollows of different stacking aren't told apart. Wavenumbers are with the slab held still, so by the reduced mass the stretch of a bond to one of its atoms is too low, by up to about half where that atom is much the lighter. The layer is held still too, so the stretch of a heavy atom's bond to one of its light atoms can be several times too low. The layer's copies are spectators, and whatever the equation names is added to them. Every structure has that same count, which stay whole on the slab but are arranged anew, and its energy is taken against the layer alone, as its own search arranged it, which needn't be the lowest way. What is added can squeeze the spectators into the rest of a small cell, which can cost more than on a wide face at this coverage. Only a metal atom that is added, bare or in a complex, may bond to spectators, and not if one of its ligands is their like. Any other bond to one counts as another species, and so as another step. Whether such a layer would form, or last at a process's temperature, isn't tested here. Each reactant and product is at its lowest found, in a cell of its own with the whole layer. But NiCp(NO)* was sought by landing the free molecule, so a lower form may lie behind a barrier. A path may pass through such a form, and the values still count from the given one.", "the_layer_alone_in_rev-vdW-DF2": {"copies_by_their_bonds": {"C to 1 Al": 4}}, "search": "The learned potential PET-MAD began 18 scans and 40 guesses with the bonds half made, tried tops in 64 further arrangements of the spectators, and refined the lowest. DFT tried 3 of its lowest paths, and a lower one may exist. Moves between sites, of the spectators too, are taken to be faster than the step.", "known_errors": ["Against 15 barriers of small molecules on Ru, Rh, Ir and NiAl, derived from measurements (three are those of functionals that match molecular beams, one of them RPBE), the mean absolute error was 0.41 eV (46% of the mean size) in rev-vdW-DF2, 0.50 (55%) in r²SCAN+rVV10, 0.35 (39%) in optB88-vdW and 0.16 (18%) in RPBE. On average rev-vdW-DF2 put the 7 from the gas 0.56 eV (77%) too low, the 5 splittings on the surface 0.29 eV (31%) too low and the 3 recombinations 0.28 eV (22%) too high. In rev-vdW-DF2, 29 differences between them of over 0.2 eV (0.87 on average) were 58% off, and 86% had the right sign. So rev-vdW-DF2 missed our pass mark (0.2 eV and 25%, with differences under 50% off and 85% right in sign). RPBE met it. Trends between faces are barely tested. No measured case had a halogen, a precursor or a large ligand, or was on Mo or a silicide.", "In all 26 whole reactions that were checked against tabulated enthalpies (of metal halides, carbonyls and RuO₄), all four methods put the way from the gaseous precursor to the film too far uphill, by a mean 1.6 to 1.9 eV a molecule (47% to 57% of the mean size). Their spread doesn't show this error, and how it's shared among the steps is unknown.", "That check is of clean faces. Among spectators only two values were checked, water's binding among O on Ru and CO's barrier to burning among O on Rh (with 0.44 of a layer, against the measured 0.5), and the mean absolute error was 0.18 eV (20% of the mean size) in rev-vdW-DF2, 0.33 (37%) in r²SCAN+rVV10, 0.18 (21%) in optB88-vdW and 0.27 (30%) in RPBE. These are too few for a pass.", "A lower arrangement may exist. A fragment that is no step's reactant has seldom had such a start.", "Of 161 random states and tops on covered faces, a search twice as long from another seed found one lower by over 0.1 eV for 29 (18%), by 1.12 eV at most, and only a higher one for 25. It found one for 1 of the 2 that had none.", "In 14 random cases with no spin in the narrower cells, VASP's r²SCAN+rVV10 gave the saddles' heights over their two ends within 0.008 eV of this program's on average (1.0% of their mean size), and 0.04 eV at worst."], "outcome": "The top is a saddle that was converged on DFT's forces, with a negative curvature along its mode. DFT relaxations from its two sides gave the structures before and after it. Those could stop at 0.05 eV/Å, so either may be a shelf and no true minimum.", "top_above_the_reactants_eV": {"covered": {"rev-vdW-DF2": 1.78, "r²SCAN+rVV10": 1.83, "optB88-vdW": 1.93, "RPBE": 2.1, "range": "0.32 eV, 17% of their mean size (0.15 eV without RPBE)"}, "clean": {"rev-vdW-DF2": 1.54, "r²SCAN+rVV10": 1.52, "optB88-vdW": 1.66, "RPBE": 1.88}}, "top_above_the_free_molecule_eV": {"covered": {"rev-vdW-DF2": 0.11, "r²SCAN+rVV10": -0.64, "optB88-vdW": 0.28, "RPBE": 3.13, "range": "3.77 eV, 362% of their mean size (0.92 eV without RPBE)", "signs": "differ"}, "clean": {"rev-vdW-DF2": -0.57, "r²SCAN+rVV10": -0.98, "optB88-vdW": -0.57, "RPBE": 1.3}}, "rise_of_the_top_from_the_clean_face_eV": {"rev-vdW-DF2": 0.68, "r²SCAN+rVV10": 0.34, "optB88-vdW": 0.85, "RPBE": 1.83, "range": "1.49 eV, 161% of their mean size (0.51 eV without RPBE)", "signs": "agree"}, "entrance": "PET-MAD pressed the molecule through the layer onto the slab and lifted it off in several ways, and DFT relaxed only the highest point of the lowest one or two, with the height of its centre held and springs that keep its bonds from stretching far, which can raise it. A point whose layer then moved by over 0.8 Å is passed over, so the easiest way in may be lower. It lay 5.7 Å from the slab, and at -0.23 eV against the free molecule in rev-vdW-DF2. So no clear barrier over the gas was seen, but the potential may hide one further in.", "rates": {"about": "By transition-state theory, at kT/h over the highest in free energy of the top and the two sides, with no tunnelling, diffusion or count of equivalent paths. Where two fragments meet, a constant is per site, and is to be multiplied by both coverages. The adsorbate's atoms vibrate harmonically on a rigid slab, with imaginary modes and those under 50 cm⁻¹ raised to that, which understates the entropy of what is loosely bound. They leave out the layer's own vibrations and the entropy of its arrangements. The products apart have no energy here, so no rise to them is counted.", "°C": [200, 300, 400], "forward": {"rev-vdW-DF2_zero_point_change_to_the_top_eV": -0.21, "rev-vdW-DF2_prefactor_over_the_top_at_300_°C_per_s": "4.5e+12", "log10_rate_constant_per_s": {"rev-vdW-DF2": [-4.2, -1.2, 1.0], "r²SCAN+rVV10": [-4.7, -1.6, 0.6], "optB88-vdW": [-5.8, -2.5, -0.2], "RPBE": [-7.6, -4.0, -1.5], "range": [3.4, 2.8, 2.5], "range_without_RPBE": [1.6, 1.3, 1.2]}}, "from_the_gas": {"about": "Of an ideal gas that is trapped at every collision, and then either leaves or takes this step, on 15 sites a nm². It assumes a free way to where the path begins, which may be a ready hole in the layer, so the real chance may be orders of magnitude lower.", "collisions_per_site_and_s_at_10_Pa": [6500.0, 5900.0, 5500.0], "log10_chance_per_collision_if_the_way_in_is_free": {"rev-vdW-DF2": [-5.1, -5.1, -5.0], "r²SCAN+rVV10": [0.0, 0.0, -0.1], "optB88-vdW": [-6.9, -6.6, -6.3], "RPBE": [-37.3, -31.6, -27.6], "range": [37.3, 31.6, 27.5], "range_without_RPBE": [6.9, 6.6, 6.2]}}}, "in_rev-vdW-DF2": {"apart": {"NiCp(NO)*": "Ni to 1 Al and 2 Ni; N to 2 Al and 1 Ni; O to 1 Al"}, "along_the_path": {"before": {"eV_against_the_top_on_the_structures_mesh": -1.43, "parting_C2–H3_Å": 1.08, "bonded": "Ni to 1 Al and 1 Ni; N to 1 Al and 1 Ni; O to 1 Al and 1 Ni"}, "top": {"eV_against_the_top_on_the_structures_mesh": 0.0, "parting_C2–H3_Å": 1.69, "bonded": "Ni to 1 Al and 1 Ni; C to 1 Ni; H to 1 Ni; N to 1 Al and 1 Ni; O to 1 Al and 1 Ni"}, "after": {"eV_against_the_top_on_the_structures_mesh": -0.3, "parting_C2–H3_Å": 2.37, "bonded": "Ni to 1 Al and 2 Ni; C to 1 Ni; H to 1 Al and 2 Ni; N to 1 Al and 1 Ni; O to 1 Al and 1 Ni"}}, "at_the_top": {"bonds_to_the_slab_Å": {"Ni1–Ni(s)": [2.32], "Ni1–Al(s)": [2.63], "C2–Ni(s)": [2.0], "H3–Ni(s)": [1.57], "N12–Ni(s)": [1.91], "N12–Al(s)": [1.93], "O13–Al(s)": [1.91], "O13–Ni(s)": [2.03]}, "own_bonds_Å": {"Ni1–C2": 2.03, "Ni1–C4": 2.2, "C2–C4": 1.45, "Ni1–C6": 2.21, "C4–C6": 1.41, "Ni1–C8": 2.13, "C6–C8": 1.44, "Ni1–C10": 2.08, "C2–C10": 1.45, "C8–C10": 1.42, "Ni1–N12": 1.88, "N12–O13": 1.5}, "bader_charge_e": -2.05, "bader_charges_e": {"Ni1": 0.35, "C2": -0.29, "C4": -0.12, "C6": -0.09, "C8": -0.1, "C10": -0.12, "N12": -0.87, "O13": -0.92}, "work_function_eV": {"the_layer_alone": 4.59, "with_it": 3.92}, "wavenumbers_cm-1": "879i 84 114 129 156 171 215 246 301 319 339 391 404 438 491 555 597 612 667 766 779 804 811 845 864 983 1021 1033 1101 1153 1258 1303 1369 1387 1557 3077 3117 3125 3137", "to_the_nearest_spectators_Å": ["O13–H(l) 2.18", "Ni1–H(l) 2.62", "O13–H(l) 2.67"], "structure_Å": "Ni1 0.00 0.00 1.62; C2 -0.71 -1.89 1.81; H3 -1.64 -2.90 0.82; C4 0.58 -1.93 2.48; H5 1.42 -2.57 2.20; C6 0.57 -0.97 3.51; H7 1.42 -0.72 4.16; C8 -0.74 -0.38 3.58; H9 -1.06 0.37 4.30; C10 -1.54 -1.00 2.59; H11 -2.60 -0.82 2.42; N12 0.74 1.57 0.89; O13 2.20 1.87 1.05; Al(s) -1.79 0.54 -0.24; Ni(s) 0.66 0.35 -0.58; Ni(s) -0.91 -1.93 -0.18; Al(s) -0.07 2.90 -0.24; Al(s) 3.15 0.64 -0.06; Ni(s) 2.46 3.12 -0.54; H(l) 3.55 3.31 1.97; H(l) -2.24 1.33 1.95; H(l) 1.48 4.14 2.27"}}, "notes": ["In RPBE the reactant lies above the free molecule at this structure, so barriers and rates from that state mean little there."], "run_times": ["a search for a fragment's layers with the learned potential PET-MAD (148 atoms): 3,799 s on 16 vCPUs (AMD EPYC).", "anneals by molecular dynamics, and relaxations with a learned potential, and not DFT (92 atoms): 138 s on one shared H100.", "relaxations with a learned potential, and not DFT (92 atoms): 2 s on one shared H100.", "rev-vdW-DF2 relaxation of a slab in our DFT code, 5 runs (92 atoms): 101 to 171 s each on 16 vCPUs (AMD EPYC, Intel Xeon).", "rev-vdW-DF2 single point on a slab in our DFT code, with a search for lower electronic states, 3 runs (92 to 105 atoms): 18 to 400 s each on 16 vCPUs (AMD EPYC, Intel Xeon).", "a search for a fragment's poses with the learned potential PET-MAD (77 atoms): 997 s on 16 vCPUs (AMD EPYC).", "a search for a step's saddles with the learned potential PET-MAD, 2 runs (77 to 105 atoms): 811 to 1,119 s each on 16 vCPUs (AMD EPYC, Intel Xeon).", "a search for a fragment's poses among spectators with the learned potential PET-MAD (105 atoms): 853 s on 16 vCPUs (AMD EPYC).", "rev-vdW-DF2 search for a saddle and its ends in our DFT code, with the learned potential PET-MAD choosing the steps (105 atoms): 577 s on 16 vCPUs (AMD EPYC).", "r²SCAN+rVV10 single point on a slab in our DFT code, with a search for lower electronic states, 2 runs (92 to 105 atoms): 90 to 168 s each on 16 vCPUs (AMD EPYC, Intel Xeon).", "optB88-vdW single point on a slab in our DFT code, with a search for lower electronic states, 2 runs (92 to 105 atoms): 30 to 82 s each on 16 vCPUs (AMD EPYC, Intel Xeon).", "RPBE single point on a slab in our DFT code, with a search for lower electronic states, 2 runs (92 to 105 atoms): 21 to 51 s each on 16 vCPUs (AMD EPYC, Intel Xeon).", "rev-vdW-DF2 force constants of an adsorbate by finite differences in our DFT code, 3 runs (105 atoms): 318 to 381 s each on 16 vCPUs (AMD EPYC, Intel Xeon)."]}